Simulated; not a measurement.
{"formula": "La2N2S", "space_group": "C2/c", "property": "infrared spectrum", "method": {"name": "r²SCAN, from the harmonic vibrations at Γ and the Born charges", "program": "dft", "known_error": "In our tests of r²SCAN on 200 measured infrared and Raman lines of 41 crystals, half of the frequencies were within 1.6% and nine in ten within 7%, soft ones worst, but no intensity was compared with a measurement."}, "notes": ["By symmetry, the optical modes are 7Ag + 8Bg, seen in Raman spectra alone; and 6Au + 6Bu, seen in infrared spectra alone.", "Only a few kinds of bond are examined in naming a mode's motion, so it may also stretch others.", "The lines are at their harmonic, transverse frequencies. Stability away from Γ wasn't calculated. Intensities are areas, averaged over directions and for a mole of the formula as it's written. A relative one has the largest as 100, and is null where symmetry forbids the line. Brackets give the direction of the field that is absorbed. Only the main shares of the kinetic energy are given."], "values": {"infrared_active_lines": 12, "strongest_line_cm-1": 322, "its_intensity_km_per_mol": 1002, "total_intensity_km_per_mol": 4843, "highest_polar_longitudinal_frequency_cm-1": 540, "lines": [{"frequency_cm-1": 80, "symmetry": "Bg", "relative_intensity": null, "raman_active": true, "kinetic_energy": "La 98%"}, {"frequency_cm-1": 84, "symmetry": "Ag", "relative_intensity": null, "raman_active": true, "kinetic_energy": "La 99%"}, {"frequency_cm-1": 105, "symmetry": "Bu (⊥ b)", "relative_intensity": 16, "raman_active": false, "kinetic_energy": "La 86%"}, {"frequency_cm-1": 117, "symmetry": "Au (∥ b)", "relative_intensity": 14, "raman_active": false, "kinetic_energy": "La 91%"}, {"frequency_cm-1": 121, "symmetry": "Ag", "relative_intensity": null, "raman_active": true, "kinetic_energy": "La 98%"}, {"frequency_cm-1": 128, "symmetry": "Bg", "relative_intensity": null, "raman_active": true, "kinetic_energy": "La 99%"}, {"frequency_cm-1": 147, "symmetry": "Au (∥ b)", "relative_intensity": 2, "raman_active": false, "kinetic_energy": "La 95%"}, {"frequency_cm-1": 158, "symmetry": "Bu (⊥ b)", "relative_intensity": 53, "raman_active": false, "kinetic_energy": "N 62%, La 22%, S 15%", "motion": "shifts N₂ groups"}, {"frequency_cm-1": 175, "symmetry": "Bg", "relative_intensity": null, "raman_active": true, "kinetic_energy": "La 93%"}, {"frequency_cm-1": 178, "symmetry": "Au (∥ b)", "relative_intensity": 35, "raman_active": false, "kinetic_energy": "N 84%", "motion": "shifts N₂ groups"}, {"frequency_cm-1": 183, "symmetry": "Ag", "relative_intensity": null, "raman_active": true, "kinetic_energy": "S 59%, La 40%"}, {"frequency_cm-1": 186, "symmetry": "Au (∥ b)", "relative_intensity": 47, "raman_active": false, "kinetic_energy": "S 72%, La 21%"}, {"frequency_cm-1": 201, "symmetry": "Bu (⊥ b)", "relative_intensity": 5, "raman_active": false, "kinetic_energy": "S 78%, N 17%"}, {"frequency_cm-1": 205, "symmetry": "Ag", "relative_intensity": null, "raman_active": true, "kinetic_energy": "La 60%, S 39%"}, {"frequency_cm-1": 224, "symmetry": "Bg", "relative_intensity": null, "raman_active": true, "kinetic_energy": "S 92%"}, {"frequency_cm-1": 239, "symmetry": "Bu (⊥ b)", "relative_intensity": 66, "raman_active": false, "kinetic_energy": "S 73%"}, {"frequency_cm-1": 244, "symmetry": "Bg", "relative_intensity": null, "raman_active": true, "kinetic_energy": "S 97%"}, {"frequency_cm-1": 322, "symmetry": "Bu (⊥ b)", "relative_intensity": 100, "raman_active": false, "kinetic_energy": "N 89%", "motion": "shifts N₂ groups"}, {"frequency_cm-1": 333, "symmetry": "Ag", "relative_intensity": null, "raman_active": true, "kinetic_energy": "N 98%", "motion": "turns N₂ groups"}, {"frequency_cm-1": 348, "symmetry": "Bg", "relative_intensity": null, "raman_active": true, "kinetic_energy": "N 97%", "motion": "turns N₂ groups"}, {"frequency_cm-1": 361, "symmetry": "Au (∥ b)", "relative_intensity": 17, "raman_active": false, "kinetic_energy": "N 99%", "motion": "shifts N₂ groups"}, {"frequency_cm-1": 394, "symmetry": "Ag", "relative_intensity": null, "raman_active": true, "kinetic_energy": "N 100%", "motion": "turns N₂ groups"}, {"frequency_cm-1": 412, "symmetry": "Bg", "relative_intensity": null, "raman_active": true, "kinetic_energy": "N 98%", "motion": "turns N₂ groups"}, {"frequency_cm-1": 468, "symmetry": "Bu (⊥ b)", "relative_intensity": 50, "raman_active": false, "kinetic_energy": "N 91%", "motion": "shifts N₂ groups"}, {"frequency_cm-1": 475, "symmetry": "Au (∥ b)", "relative_intensity": 77, "raman_active": false, "kinetic_energy": "N 95%", "motion": "shifts N₂ groups"}, {"frequency_cm-1": 1052, "symmetry": "Ag", "relative_intensity": null, "raman_active": true, "kinetic_energy": "N 100%", "motion": "stretches N–N"}, {"frequency_cm-1": 1060, "symmetry": "Bg", "relative_intensity": null, "raman_active": true, "kinetic_energy": "N 100%", "motion": "stretches N–N"}]}, "structure": {"cell": {"a": 13.891, "b": 4.204, "c": 6.689, "beta": 101.44}, "sites": [["La", "8f", 0.1432, 0.2147, 0.146], ["N", "8f", 0.221, 0.366, 0.5303], ["S", "4e", 0, 0.7248, 0.25]], "relaxed_in": "r²SCAN", "starting_structure": "a calculated one from the Alexandria database"}, "ground_state": {"method": "r²SCAN", "program": "dft", "energy_above_hull_meV_per_atom": 0, "magnetic_order": "none"}, "notes_on_the_results": {"notes": ["The Born charges, as means over directions and each element's atoms, are 4.12 for La, −2.78 for N and −2.68 for S. A line's dipole needn't follow from the mean Born charges, since their principal values run from −3.62 to −1.89 for N and from −3.30 to −2.31 for S.", "The remaining notes are on the crystal's structure and ground state.", "At its size, the gap in r²SCAN is typically 20 to 40% too narrow, by our tests, and can be under half the real one."]}, "run_times": {"this_property": ["r²SCAN DFPT Γ-point phonons, permittivity and Born charges with their ground state (10 atoms, 128 k-points, further k-points of its own for the field's response): 70 s on 16 vCPUs (AMD EPYC)."]}}